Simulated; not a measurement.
{"formula": "C22H24N4O10", "space_group": "P-1", "property": "refractive index and optical absorption", "method": {"name": "r²SCAN+rVV10 by independent particles, moved to HSE06's gap, without excitons, local fields, phonons or spin–orbit coupling", "program": "dft", "known_error": "In our tests on three crystals of molecules or rare-gas atoms the refractive index was 6 to 9% too high, partly because their relaxed cells are denser than the measured ones."}, "notes": ["Local fields, which are strong in a molecule or a molecular ion, would lower the index most along its bonds, and can halve the birefringence, though they hardly changed a carbonate's.", "The onsets rest on HSE06's gap, which is too narrow in such crystals, and leave out excitons, which lower a real edge and so take back much of that error, or reverse it. In our two tests, that gap lay 0.3 and 0.4 eV above the measured edge of absorption.", "Coordinates of k are in the reciprocal axes of the conventional cell.", "The remaining notes are on the crystal's structure and ground state.", "In a crystal of molecules, the gap in r²SCAN+rVV10 was typically 35 to 45% narrower than by G₀W₀ in our tests."], "structure": {"cell": {"a": 6.343, "b": 6.691, "c": 13.112, "alpha": 83.9, "beta": 87.13, "gamma": 81.35}, "sites": [["C", "2i", -0.0125, 0.1522, 0.1672], ["C", "2i", 0.0359, 0.2585, 0.9864], ["C", "2i", 0.2454, 0.8662, 0.4601], ["C", "2i", 0.3236, 0.7136, 0.9397], ["C", "2i", 0.3357, 0.2829, 0.7442], ["C", "2i", 0.3118, 0.3533, 0.3621], ["C", "2i", 0.3298, 0.3096, 0.5538], ["C", "2i", 0.3426, 0.8338, 0.3644], ["C", "2i", 0.3583, 0.804, 0.5496], ["C", "2i", 0.4296, 0.2833, 0.4579], ["C", "2i", 0.4439, 0.2524, 0.6428], ["H", "2i", 0.0472, 1.0033, 0.8147], ["H", "2i", 0.044, 0.6772, 0.0846], ["H", "2i", 0.0918, 0.7548, 0.7747], ["H", "2i", 0.0294, 0.4845, 0.3205], ["H", "2i", 0.1589, 0.1536, 0.1665], ["H", "2i", 0.1645, 0.3768, 0.5584], ["H", "2i", 0.2513, 0.8787, 0.2961], ["H", "2i", 0.2811, 0.8247, 0.6239], ["H", "2i", 0.3557, 0.2179, 0.8903], ["H", "2i", 0.3612, 0.6537, 0.0181], ["H", "2i", 0.3849, 0.6011, 0.8871], ["H", "2i", 0.4, 0.8484, 0.9192], ["O", "2i", 0.1061, 0.4155, 0.3818], ["O", "2i", 0.1516, 0.3717, 0.7542], ["O", "2i", 0.2339, 0.2127, 0.988], ["O", "2i", 0.395, 0.355, 0.2765], ["O", "2i", 0.449, 0.2031, 0.8228], ["N", "2i", 0.0332, 0.9653, 0.4586], ["N", "2i", 0.0938, 0.7642, 0.9322]], "relaxed_in": "r²SCAN+rVV10", "starting_structure": "a measured one from the Crystallography Open Database"}, "values": {"refractive_index_at_long_wavelengths": 1.76, "electronic_permittivity": 3.09, "refractive_index_at_589_nm": 1.82, "refractive_index_at_589_nm_by_polarisation": {"at 18° from b": 1.5, "at 21° from c": 1.83, "at 33° from a": 2.09}, "birefringence_at_long_wavelengths": 0.483, "birefringence_at_589_nm": 0.585, "abbe_number": 13, "onset_of_direct_absorption_at_1_per_μm_eV": 3.16, "onset_above_band_gap_eV": 0.06, "onset_of_direct_absorption_at_10_per_μm_eV": 3.51, "direct_absorption_at_589_nm_per_μm": 0, "efficiency_of_an_ideal_solar_cell_0.5_μm_thick_by_direct_absorption_percent": 3.0}, "ground_state": {"method": "r²SCAN+rVV10", "program": "dft", "energy_above_hull_meV_per_atom": 209, "magnetic_order": "none"}, "notes_on_the_results": {"notes": ["Every transition is moved up by 1.03 eV, which makes the least direct gap 3.16 eV, as in HSE06. The band gap in HSE06 is 3.09 eV, and without phonons nothing is absorbed between the two.", "The transition across r²SCAN+rVV10's least direct gap, at a point near k = (0.41, −0.08, 0.5), is weak: its Kane energy 2|p|²/m is 0.14 eV, as a mean over polarisations. The first transition at that point whose mean Kane energy is 1 eV or more lies 0.37 eV higher.", "Some polarisation reaches 1 per μm at 3.16 eV, and at 4.10 eV all of them do, a spread of 0.94 eV. The first polarisation lies at 23° from a and the last at 30° from b, 81° apart.", "Up to 10 eV, the mean ε₂, smoothed by 0.1 eV, has 5 peaks, of which the lowest in energy and the most prominent are 2.1 at 3.8 eV, 2.3 at 4.8 eV, 2.3 at 5.5 eV and 4.4 at 6.4 eV.", "Sunlight (AM1.5G) offers 1.4 mA/cm² above the band gap of 3.09 eV, of which a film 500 nm thick on a mirror, with no reflection at its front, absorbs 1.2 by direct transitions. With only the radiative loss of a perfect absorber with that gap, a film's efficiency would be 3.0%.", "The remaining notes are on the crystal's structure and ground state.", "Its volume ends 10% smaller and its cell's b ends 7% shorter than in the measured structure from which it began. The calculation leaves out thermal and zero-point expansion."]}, "run_times": {"this_property": ["HSE06 single point with band energies (60 atoms, 18 k-points, bands at 8 k-points): 41 s on 32 vCPUs (Intel Xeon).", "r²SCAN+rVV10 single point with independent-particle optics (60 atoms, 40 k-points, 20-point k-mesh for the optics, 234 bands, k·p interpolation between the k-points): 65 s on 16 vCPUs (Intel Xeon).", "r²SCAN+rVV10 single point with independent-particle optics (60 atoms, 40 k-points, 1 k-point for the optics, 77 empty bands): 34 s on 16 vCPUs (Intel Xeon).", "Together these used 48 vCPU-minutes."]}}